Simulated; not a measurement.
{"formula": "Ba4Nb2O9", "space_group": "P6_3/m", "property": "band gap", "method": {"name": "HSE06, without phonons or spin–orbit coupling, but for the values that name the coupling", "program": "dft", "known_error": "In our tests on 35 oxides of early transition metals to which it gave over 4 eV, HSE06's gap was always wider than the measured one, mostly an edge of absorption, by 1.0 eV on average."}, "values": {"band_gap_eV": 5.16, "gap_type": "direct", "valence_top_at": "M", "conduction_bottom_at": "M", "least_direct_gap_eV": 5.16, "band_gap_with_spin_orbit_eV": 5.16}, "structure": {"cell": {"a": 6.09, "c": 16.548}, "sites": [["Ba", "2a", 0, 0, 0.25], ["Ba", "2b", 0, 0, 0], ["Ba", "4f", "1/3", "2/3", 0.1352], ["Nb", "4f", "1/3", "2/3", 0.6591], ["O", "6h", 0.4731, 0.0431, 0.25], ["O", "12i", 0.1102, 0.3554, 0.6088]], "relaxed_in": "r²SCAN", "starting_structure": "a calculated one from the Materials Project"}, "ground_state": {"method": "r²SCAN", "program": "dft", "energy_above_hull_meV_per_atom": 0, "band_gap_eV": 4.12, "magnetic_order": "none"}, "notes_on_the_results": {"notes": ["Spin–orbit coupling doesn't change the gap in r²SCAN on this structure, and so is taken not to change HSE06's."]}, "run_times": {"this_property": ["HSE06 single point with band energies (30 atoms, 18 k-points, bands at 1 k-point): 96 s on 16 vCPUs (AMD EPYC).", "r²SCAN+SOC single point with band energies (30 atoms, 32 k-points, with a search for the band edges): 21 min on 16 vCPUs (AMD EPYC).", "Together these used 6.0 vCPU-hours.", "Of these, the runs added for a study of the band edges with spin–orbit coupling used 5.6 vCPU-hours."]}}